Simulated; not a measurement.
{"formula": "HoAl3", "space_group": "R-3m", "property": "Bader charges", "method": {"name": "r²SCAN, with Bader's analysis of the density", "program": "our DFT code", "known_error": "In our tests on ten compounds of lanthanides with 4f in the core, our DFT code's charge on the lanthanide was 0.03 to 0.08 e higher than VASP's, and no other element's differed by more."}, "notes": ["Sites are numbered by element in the order of the structure's list, and are given only where an element's atoms differ by 0.05 e or more.", "A Bader charge is not an oxidation state: in a salt it's usually smaller, and in an alloy it also counts how the atoms share the space.", "Our own script averages the atoms' charges, and gives any maximum of the density on a bond between two like atoms of a non-metal or metalloid to those atoms.", "Electrons between the atoms, as in an electride, count as an atom's unless the density has a maximum there.", "The remaining notes are on the crystal's structure and ground state.", "Ho is calculated as trivalent, with its 4f electrons held in the core, so their moment and levels are left out. Its PAW file is pslibrary's, regenerated with an added f projector that was set by agreement with VASP."], "values": {"mean_charges_e": {"Ho": 1.21, "Al": -0.4}, "charges_of_unlike_sites_e": {"Al1": -0.32, "Al2": -0.45}, "mean_basin_volumes_Å3": {"Ho": 17.0, "Al": 19.6}}, "structure": {"cell": {"a": 6.127, "c": 21.019}, "sites": [["Ho", "3a", 0, 0, 0], ["Ho", "6c", 0, 0, 0.2183], ["Al", "9e", 0.5, 0, 0], ["Al", "18h", 0.1476, 0.8524, 0.5564]], "relaxed_in": "r²SCAN", "starting_structure": "a calculated one from the Materials Project"}, "ground_state": {"method": "r²SCAN", "program": "our DFT code", "energy_above_hull_meV_per_atom": 0, "magnetic_order_without_4f_moments": "none"}, "run_times": {"this_property": ["Our DFT code, r²SCAN single point with Bader charges (12 atoms, 448 k-points): 28 s on 4 vCPUs (AMD EPYC)."]}}